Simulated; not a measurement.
{"material": "amorphous SiO₂/largely crystalline HfO₂ with an oxide layer of 75% Ti and 25% Yb", "family": "dipole layers between amorphous silica and largely crystalline hafnia", "design": {"dopant": "Ti", "codopant": "Yb", "share": 25}, "added_cations_1e14_per_cm2": {"Ti": 5.44, "Yb": 1.81}, "method": "Learned potentials made this structure. NEP89 quenched the two films, and PET-MAD relaxed them, and then, with every mass set to 25 u, melted the middle of the stack at 5000 K, held it at 3200 K for 4.5 ps, cooled it to 1400 K in 9 ps and then to 100 K, and relaxed it. r²SCAN in VASP at 420 eV (PAW, Γ point, dipole correction) then relaxed it for up to 12 steps, towards 0.12 eV/Å. Atoms tagged 0 stayed where the potentials put them, and those tagged 2 moved as one body. A threshold shift is the vacuum step of a blank, which is the same stack with a layer of HfO₂, less this stack's. The learned potential is poor for open 4f shells, so it melted Lu in place of Yb, and only the DFT relaxation tells the two apart. There Yb is trivalent, with its 4f electrons held in the core, so their levels are left out of the gap. Our DFT code has no PAW file of Eu, Gd or Yb with 4f in the core, so VASP calculated these cells. The undoped ones are our DFT code's.", "check_against_measurements": "This method missed its check: for six elements, differences between mean shifts were 0.32 V off, where 0.25 was allowed and predicting no change gives 0.44. That supports a large change's direction, and not its size. The other quantities are unchecked. Measured with Ti alone, in other stacks: about +0.25 V for 1 nm of its oxide (Maeng et al., Applied Physics Letters 96, 082905, 2010). No measured shift was compared for Yb.", "limits": "There is no silicon channel, gate metal or fixed charge, and the layer was put at the interface by hand. The potentials have no explicit long-range electrostatics. PET-MAD's energies favour large dipoles more than r²SCAN's do, so it probably exaggerates differences between layers. The slab's free faces can set its gap. The melt's height is fixed by an assumed volume for each oxide, which the added thickness mostly repeats.", "note": "This is one small glass. Its step scatters from glass to glass by 0.6 to 1.2 V, depending on the layer, so only the mean of many is a prediction. A state's shares are of its weight inside VASP's PAW spheres, and another division would give other shares.", "zero_of_the_shifts": "The blank only adds HfO₂ to HfO₂, which should shift nothing, yet its vacuum step lies 0.26 ± 0.05 V from that of the stack with no layer, for an unknown cause. So the zero of these shifts is unsure by about that much, and those from the blank were mostly more negative than the measured ones. This layer's mean shift is negative from the blank and positive from the stack with no layer, so the calculation doesn't show which way it moves a threshold.", "threshold_shift_of_all_cells_V": {"mean": -0.087, "standard_error": 0.07, "cells": 126, "mean_from_the_stack_with_no_layer": 0.182}, "r2SCAN": {"vacuum_step_hafnia_less_silica_eV": -2.06, "slab_gap_eV": 2.721, "highest_filled_state_shares": {"O": 0.91, "Si": 0.0, "Hf": 0.08, "Ti": 0.01, "Yb": 0.0}, "lowest_empty_state_shares": {"O": 0.08, "Si": 0.01, "Hf": 0.01, "Ti": 0.9, "Yb": 0.01}, "threshold_shift_V": 0.4, "largest_force_left_eV_per_angstrom": 0.222, "dopants": {"Ti": {"effective_coordination_number": 4.75, "oxygen_bond_angstrom": 1.909, "share_of_its_oxygens_on_Si": 0.35, "share_of_its_oxygens_on_Hf": 0.4}, "Yb": {"effective_coordination_number": 5.19, "oxygen_bond_angstrom": 2.193, "share_of_its_oxygens_on_Si": 0.33, "share_of_its_oxygens_on_Hf": 0.5}}, "Si_O_Si_bridges": 43, "oxygens_on_one_Si": 10, "O_O_bonds": 0}, "structure_from_the_learned_potentials": {"cell_angstrom": [10.5, 10.5, 29.0], "elements": "O O O O O O Si O O O O Si O Si O O O O O O Si Si O O O Si O O Si Si O O Si O O O Si Si O O O Si O Si O Si O O O O O Si Si Si O O Si Si O Si O Si O Si O O O Si O O O Si O Hf Hf O O Hf O Hf Hf O O Hf O O Hf O O O O O Hf Hf Hf O O O O O O Hf O Hf O O O Hf O Hf O Hf Hf Hf O O Hf O O O O O O Hf O O O O O O O O Hf O O O Hf Hf O O Hf Hf O O O Ti O Ti O O O Ti Ti O Ti O O O Yb O Ti O O O O O Yb", "tags": "01110010100100101010101110010100001011001011010001100111001001001101110112221122112222222111111122212222122211122111112121111222112112212122211111111111111111111111111", "positions_angstrom": [[5.513, 0.102, 5.558], [9.435, 0.766, 9.843], [0.278, 6.283, 12.809], [6.547, 7.084, 10.174], [1.048, 9.253, 6.321], [4.401, 6.578, 8.446], [4.33, 3.518, 9.664], [0.268, 1.223, 5.517], [5.739, 1.495, 13.1], [9.171, 1.807, 7.503], [7.974, 6.078, 5.389], [4.461, 2.114, 12.317], [6.774, 4.021, 6.367], [9.333, 6.546, 8.13], [7.964, 0.589, 12.139], [2.059, 8.61, 8.635], [8.45, 8.942, 10.599], [5.366, 3.629, 8.449], [9.165, 6.615, 9.753], [2.837, 3.448, 9.008], [5.237, 7.61, 9.38], [8.251, 4.642, 6.167], [4.388, 4.846, 10.59], [8.134, 6.872, 12.293], [7.285, 10.145, 17.798], [6.03, 10.327, 8.572], [4.247, 4.987, 6.404], [6.681, 0.262, 9.978], [10.263, 1.562, 8.655], [2.554, 8.622, 10.171], [8.074, 7.434, 7.576], [4.642, 2.486, 6.15], [9.298, 1.867, 5.883], [9.106, 3.44, 5.445], [1.679, 2.249, 11.054], [2.879, 0.58, 6.057], [6.737, 0.175, 13.162], [1.498, 6.145, 11.774], [4.71, 0.629, 8.031], [7.489, 8.835, 5.462], [4.286, 3.617, 12.91], [4.408, 0.924, 6.441], [1.647, 7.554, 10.975], [1.988, 0.788, 11.678], [7.22, 0.104, 7.518], [4.286, 5.079, 12.188], [5.75, 8.758, 8.335], [9.016, 5.047, 7.556], [2.831, 7.26, 6.501], [3.246, 1.108, 12.655], [2.434, 10.164, 10.611], [1.318, 0.357, 6.437], [1.547, 7.996, 7.228], [1.509, 3.457, 9.994], [2.92, 5.872, 12.554], [1.313, 4.888, 10.729], [7.268, 7.373, 6.142], [4.265, 6.544, 6.824], [3.344, 8.628, 14.14], [5.257, 3.793, 6.836], [1.049, 0.831, 7.974], [2.029, 8.951, 14.952], [5.643, 7.14, 6.182], [7.098, 10.354, 5.906], [4.647, 2.282, 10.694], [4.124, 8.217, 10.39], [0.276, 7.023, 7.51], [8.189, 0.038, 10.615], [1.508, 0.022, 14.973], [0.21, 3.04, 9.148], [8.124, 0.929, 5.245], [8.063, 7.376, 10.716], [0.046, 2.302, 18.437], [0.492, 1.92, 23.325], [0.493, 7.175, 23.323], [5.745, 3.073, 23.746], [4.792, 6.812, 17.785], [5.917, 3.385, 18.101], [9.246, 8.325, 23.747], [9.244, 9.76, 22.219], [0.577, 0.743, 19.598], [8.993, 9.098, 13.424], [2.238, 8.322, 23.749], [7.492, 7.176, 23.328], [7.492, 0.671, 21.738], [3.992, 0.671, 21.736], [2.243, 4.509, 22.226], [5.743, 8.324, 23.755], [9.243, 5.882, 23.696], [5.879, 4.653, 19.974], [5.445, 1.755, 19.098], [0.152, 7.77, 18.786], [5.721, 8.483, 18.29], [1.863, 8.678, 18.232], [7.424, 0.747, 19.546], [7.587, 7.471, 18.251], [7.496, 3.397, 21.931], [3.993, 5.922, 21.741], [0.496, 5.914, 21.743], [8.757, 5.814, 14.651], [0.494, 3.388, 21.934], [3.992, 7.173, 23.327], [5.74, 0.633, 23.693], [2.242, 9.758, 22.218], [2.445, 1.878, 19.472], [0.493, 8.638, 21.925], [2.245, 5.88, 23.697], [5.744, 4.513, 22.222], [0.65, 8.436, 14.193], [3.948, 0.5, 19.619], [5.712, 7.278, 20.034], [5.742, 9.761, 22.224], [9.246, 4.511, 22.225], [7.337, 6.068, 19.648], [2.507, 7.141, 19.435], [9.204, 5.098, 19.928], [2.145, 3.495, 18.275], [5.804, 9.951, 20.081], [2.241, 3.07, 23.754], [9.233, 10.43, 20.023], [3.993, 3.396, 21.937], [0.529, 4.834, 18.084], [2.247, 4.738, 20.127], [4.118, 5.949, 19.493], [4.027, 4.262, 18.252], [9.242, 0.63, 23.691], [3.994, 8.644, 21.938], [0.492, 0.664, 21.74], [7.44, 4.969, 17.748], [0.915, 10.429, 17.841], [7.492, 5.923, 21.744], [7.51, 2.42, 16.914], [7.496, 6.616, 16.306], [9.243, 3.072, 23.751], [5.741, 5.882, 23.696], [3.937, 9.584, 18.206], [7.493, 1.927, 23.321], [0.65, 6.103, 19.632], [7.492, 8.644, 21.937], [2.241, 0.628, 23.69], [3.992, 1.923, 23.322], [9.174, 3.722, 18.026], [2.144, 9.902, 20.118], [7.322, 3.502, 14.472], [5.561, 5.956, 12.627], [10.294, 10.31, 13.89], [9.714, 3.555, 16.065], [9.625, 7.403, 13.817], [0.668, 0.178, 12.353], [6.277, 6.016, 14.9], [2.149, 2.732, 16.55], [7.363, 5.367, 13.338], [6.518, 2.193, 15.45], [7.903, 2.66, 19.286], [7.952, 9.652, 16.117], [6.292, 8.363, 16.083], [7.041, 0.356, 14.81], [8.622, 4.243, 12.643], [5.2, 7.796, 14.088], [6.112, 9.247, 12.935], [9.206, 3.465, 14.258], [9.975, 1.853, 14.097], [9.456, 0.01, 15.773], [8.839, 7.992, 15.747], [2.078, 8.205, 16.372], [5.116, 2.784, 16.297], [0.528, 1.525, 16.244]]}, "structure_after_r2SCAN": {"cell_angstrom": [10.5, 10.5, 29.0], "elements": "O O O O O O Si O O O O Si O Si O O O O O O Si Si O O O Si O O Si Si O O Si O O O Si Si O O O Si O Si O Si O O O O O Si Si Si O O Si Si O Si O Si O Si O O O Si O O O Si O Hf Hf O O Hf O Hf Hf O O Hf O O Hf O O O O O Hf Hf Hf O O O O O O Hf O Hf O O O Hf O Hf O Hf Hf Hf O O Hf O O O O O O Hf O O O O O O O O Hf O O O Hf Hf O O Hf Hf O O O Ti O Ti O O O Ti Ti O Ti O O O Yb O Ti O O O O O Yb", "tags": "01110010100100101010101110010100001011001011010001100111001001001101110112221122112222222111111122212222122211122111112121111222112112212122211111111111111111111111111", "positions_angstrom": [[5.513, 0.102, 5.558], [9.462, 0.735, 9.813], [0.408, 6.272, 12.838], [6.57, 7.079, 10.176], [1.048, 9.253, 6.321], [4.401, 6.578, 8.446], [4.337, 3.508, 9.661], [0.268, 1.223, 5.517], [5.846, 1.49, 13.076], [9.171, 1.807, 7.503], [7.974, 6.078, 5.389], [4.548, 2.096, 12.304], [6.774, 4.021, 6.367], [9.333, 6.546, 8.13], [8.074, 0.61, 12.095], [2.059, 8.61, 8.635], [8.484, 8.934, 10.591], [5.366, 3.629, 8.449], [9.18, 6.601, 9.752], [2.837, 3.448, 9.008], [5.257, 7.604, 9.377], [8.251, 4.642, 6.167], [4.437, 4.83, 10.592], [8.215, 6.891, 12.292], [7.684, 10.179, 17.702], [6.03, 10.327, 8.572], [4.247, 4.987, 6.404], [6.699, 0.241, 9.979], [10.263, 1.562, 8.655], [2.593, 8.65, 10.156], [8.074, 7.434, 7.576], [4.642, 2.486, 6.15], [9.298, 1.867, 5.883], [9.106, 3.44, 5.445], [1.752, 2.305, 11.094], [2.879, 0.58, 6.057], [6.876, 0.195, 13.128], [1.603, 6.165, 11.765], [4.71, 0.629, 8.031], [7.489, 8.835, 5.462], [4.349, 3.589, 12.914], [4.408, 0.924, 6.441], [1.702, 7.599, 11.005], [2.082, 0.815, 11.626], [7.22, 0.104, 7.518], [4.374, 5.051, 12.19], [5.75, 8.758, 8.335], [9.016, 5.047, 7.556], [2.831, 7.26, 6.501], [3.338, 1.082, 12.622], [2.519, 10.215, 10.534], [1.318, 0.357, 6.437], [1.547, 7.996, 7.228], [1.523, 3.478, 10.004], [3.023, 5.872, 12.54], [1.367, 4.924, 10.717], [7.268, 7.373, 6.142], [4.265, 6.544, 6.824], [3.559, 8.622, 13.965], [5.257, 3.793, 6.836], [1.049, 0.831, 7.974], [2.275, 8.976, 14.814], [5.643, 7.14, 6.182], [7.098, 10.354, 5.906], [4.695, 2.273, 10.681], [4.156, 8.224, 10.388], [0.276, 7.023, 7.51], [8.223, 0.026, 10.58], [1.784, 0.056, 14.834], [0.215, 3.027, 9.19], [8.124, 0.929, 5.245], [8.091, 7.374, 10.711], [0.559, 2.435, 18.36], [0.998, 2.022, 23.175], [0.998, 7.277, 23.173], [6.251, 3.175, 23.596], [5.518, 6.759, 17.664], [6.394, 3.438, 18.007], [9.752, 8.426, 23.598], [9.749, 9.862, 22.069], [1.079, 0.855, 19.461], [9.126, 9.142, 13.495], [2.743, 8.424, 23.599], [7.998, 7.278, 23.178], [7.998, 0.773, 21.588], [4.498, 0.772, 21.586], [2.748, 4.611, 22.076], [6.249, 8.426, 23.606], [9.749, 5.984, 23.547], [6.374, 4.726, 19.872], [5.965, 1.832, 19.048], [0.668, 7.907, 18.758], [6.221, 8.58, 18.23], [2.337, 8.791, 18.115], [7.924, 0.822, 19.412], [8.074, 7.563, 18.167], [8.002, 3.499, 21.782], [4.498, 6.024, 21.591], [1.001, 6.015, 21.594], [8.952, 5.811, 14.644], [1.0, 3.49, 21.784], [4.498, 7.275, 23.178], [6.245, 0.735, 23.543], [2.747, 9.86, 22.068], [2.971, 1.947, 19.298], [0.998, 8.739, 21.775], [2.751, 5.982, 23.548], [6.25, 4.615, 22.072], [0.848, 8.467, 14.149], [4.45, 0.584, 19.491], [6.179, 7.364, 19.943], [6.248, 9.863, 22.074], [9.752, 4.613, 22.075], [7.812, 6.161, 19.525], [3.045, 7.18, 19.162], [9.705, 5.206, 19.794], [2.628, 3.579, 18.12], [6.3, 10.022, 19.957], [2.746, 3.172, 23.604], [9.737, 10.529, 19.888], [4.499, 3.498, 21.787], [1.03, 4.946, 17.953], [2.738, 4.826, 20.0], [4.632, 5.994, 19.363], [4.507, 4.324, 18.166], [9.747, 0.732, 23.542], [4.499, 8.746, 21.789], [0.998, 0.765, 21.59], [7.909, 5.022, 17.668], [1.391, 10.542, 17.715], [7.997, 6.025, 21.594], [7.843, 2.446, 16.785], [7.726, 6.634, 16.266], [9.749, 3.174, 23.601], [6.246, 5.984, 23.546], [4.429, 9.636, 18.1], [7.999, 2.029, 23.171], [1.171, 6.2, 19.498], [7.998, 8.746, 21.787], [2.747, 0.73, 23.54], [4.497, 2.025, 23.172], [9.699, 3.854, 17.941], [2.645, 9.995, 19.983], [7.559, 3.543, 14.38], [5.691, 5.875, 12.627], [10.508, 10.341, 13.866], [10.1, 3.61, 16.002], [9.79, 7.421, 13.822], [0.757, 0.175, 12.264], [6.5, 6.034, 14.869], [2.544, 2.815, 16.412], [7.534, 5.336, 13.317], [6.784, 2.211, 15.376], [8.432, 2.713, 19.123], [8.285, 9.651, 15.979], [6.632, 8.436, 15.997], [7.292, 0.384, 14.736], [8.895, 4.298, 12.591], [5.412, 7.77, 14.016], [6.266, 9.262, 12.896], [9.49, 3.529, 14.186], [10.265, 1.917, 14.027], [9.779, 0.098, 15.743], [9.157, 7.967, 15.729], [2.435, 8.288, 16.259], [5.429, 2.806, 16.31], [0.919, 1.61, 16.122]]}, "run_times": ["melt and quench of 2 cells with the learned potential PET-MAD, 64 runs (167 atoms): 2,597 to 5,814 s each on 4 vCPUs (AMD EPYC, Intel Xeon).", "r²SCAN relaxation in VASP, 128 runs (167 atoms): 1,083 to 16,173 s each on 16 vCPUs (AMD EPYC, Intel Xeon).", "HSE06 single point in VASP, 4 runs (167 atoms): 1,856 to 2,210 s each on 16 vCPUs (AMD EPYC, Intel Xeon)."]}